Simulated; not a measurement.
{"formula": "ZnIn2Se2S2", "space_group": "C2", "property": "Pockels effect", "method": {"name": "r²SCAN perturbation theory for χ⁽²⁾, the Raman tensors and the Born charges, and r²SCAN+rVV10 finite displacements for the vibrations at Γ, in a clamped cell at 0 K and at low optical frequency", "program": "The DFT code, with our own scripts for combining those by Veithen, Gonze and Ghosez's formula", "known_error": "In our tests on ten bulk crystals with gaps over 1.5 eV in r²SCAN, a main entry was typically 16% from the measured one and 0.6 to 1.3 times it, but three or four times off against films of AlN and GaN, and other entries were rougher."}, "notes": ["r is in Voigt's notation, with x along a, y along b and z normal to both. Symmetry gives the entries that aren't listed, and all change sign in the inverted crystal.", "Each largest value is over all polarisations of the light and directions of the field. The field's sense, which isn't given, is the one that makes r positive, and its parts' signs follow that.", "A field E changes the refractive index n by −n³rE/2.", "The electrons' and the ions' parts are given for the six largest entries only.", "The remaining notes are on the crystal's structure and ground state.", "The gap in r²SCAN+rVV10 is typically 20 to 30% too narrow, by our tests."], "structure": {"cell": {"a": 7.849, "b": 11.291, "c": 5.585, "beta": 134.44}, "sites": [["Zn", "2a", 0, 0, 0], ["In", "2a", 0, 0.503, 0], ["In", "2b", 0, 0.7586, 0.5], ["Se", "4c", 0.2104, 0.1372, 0.477], ["S", "4c", 0.2469, 0.3772, 0.9741]], "relaxed_in": "r²SCAN+rVV10", "starting_structure": "a calculated one from the Open Quantum Materials Database"}, "values": {"largest_r_pm_per_V": 4.3, "largest_n3r_pm_per_V": 69.0, "largest_n3r_over_the_permittivity_along_the_field_pm_per_V": 7.11, "of_the_largest_r": {"light_polarised": "at θ = 90° from z and φ = 155° from x", "field": "at θ = 89° from z and φ = 126° from x", "electrons_part_pm_per_V": 3.43, "ions_part_pm_per_V": 0.87, "clamped_permittivity_along_the_field": 9.73, "vibrations_that_give_most": [{"frequency_cm-1": 110, "part_pm_per_V": 1.65, "kinetic_energy": "53% on In and 42% on Se"}, {"frequency_cm-1": 169, "part_pm_per_V": -0.65, "kinetic_energy": "44% on Se, 33% on S and 15% on In"}, {"frequency_cm-1": 208, "part_pm_per_V": -0.59, "kinetic_energy": "75% on Se and 17% on In"}]}, "r_pm_per_V": {"r12": 4.2, "r32": -3.55, "r61": 3.33, "r43": -3.32, "r41": -0.14, "r22": 0.09, "r63": -0.09, "r52": -0.02}, "electrons_parts_pm_per_V": {"r12": 3.0, "r32": -2.66, "r61": 3.12, "r43": -2.66, "r41": 0.1, "r22": 0.22}, "ions_parts_pm_per_V": {"r12": 1.2, "r32": -0.88, "r61": 0.21, "r43": -0.66, "r41": -0.24, "r22": -0.12}, "refractive_indices_for_light_polarised": {"at θ = 1° from z and φ = 180° from x": 2.483, "along b": 2.483, "along a": 2.529}}, "ground_state": {"method": "r²SCAN+rVV10", "program": "dft", "energy_above_hull_meV_per_atom": 20, "magnetic_order": "none"}, "notes_on_the_results": {"notes": ["The electrons' response keeps r²SCAN's own gap, which is about 1.7 eV on its k-mesh, though a mesh can miss the band edges. The cell is clamped, as above its acoustic resonances, so the part that a piezoelectric strain adds is left out.", "The product n³r is largest for about the same light and field as r.", "The ratio of n³r to the clamped permittivity along the field is largest for about the same light and field as r."]}, "run_times": {"this_property": ["r²SCAN DFPT Raman tensors and χ⁽²⁾ with their ground state (7 atoms, 4×4×4 k-mesh, 1,053-point k-mesh for the density and further k-points of its own for the field's response): 13 min on 16 vCPUs (Intel Xeon).", "r²SCAN+rVV10 finite-difference Γ-point phonons with their ground state (7 atoms, 90 k-points): 71 s on 16 vCPUs (AMD EPYC).", "r²SCAN DFPT permittivity and Born charges with their ground state (7 atoms, 90 k-points, 320-point k-mesh for the density and further k-points of its own for the field's response): 72 s on 16 vCPUs (AMD EPYC).", "Together these used 4.2 vCPU-hours."]}}